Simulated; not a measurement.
{"formula": "Ho2Ni3Si5", "space_group": "Ibam", "property": "electric field gradients and quadrupole couplings", "method": {"name": "r²SCAN", "program": "our DFT code", "known_error": "In our tests on 74 crystals, 83 quadrupole couplings of various elements lay typically 10% from the measured ones, and within 25% four times in five, though small ones can be far off."}, "notes": ["The gradients are for atoms at rest. Vzz is the tensor's principal value of largest size. A coupling is the size of eQVzz/h, for the isotope's tabulated quadrupole moment Q (Stone, IAEA, INDC(NDS)-0833, 2021). A site's number counts its element's sites in the structure's order.", "In our tests on five metals of lanthanides with 4f in the core, each relaxed in both codes, our DFT code's and VASP's gradients at atoms other than the lanthanide and Pt differed by up to a quarter, and small ones and their asymmetries by more.", "Any hyperfine field from the 4f moments of Ho is left out.", "The remaining notes are on the crystal's structure and ground state.", "Ho is calculated as trivalent, with its 4f electrons held in the core, so their moment and levels are left out. Its PAW file is pslibrary's, regenerated with an added f projector that was set by agreement with VASP."], "caution": "Some of these results are doubtful; see the notes after them.", "values": {"sites": {"Ho": {"Vzz_1e21_V_per_m2": null}, "Ni1": {"Vzz_1e21_V_per_m2": 2.27, "asymmetry": 0.93, "Vzz_axis": "along b (towards a neighbouring Si)", "isotope": "61Ni", "quadrupole_coupling_size_MHz": 8.9, "highest_NQR_line_MHz": 5.05}, "Ni2": {"Vzz_1e21_V_per_m2": 0.81, "asymmetry": 0.86, "Vzz_axis": "at 22° to its shortest bond (to Si)", "isotope": "61Ni", "quadrupole_coupling_size_MHz": 3.18, "highest_NQR_line_MHz": 1.77}, "Si1": {"Vzz_1e21_V_per_m2": -2.27, "asymmetry": 0.44}, "Si2": {"Vzz_1e21_V_per_m2": -3.35, "asymmetry": 0.42}, "Si3": {"Vzz_1e21_V_per_m2": -3.14, "asymmetry": 0.23}}}, "structure": {"cell": {"a": 9.522, "b": 11.009, "c": 5.605}, "sites": [["Ho", "8j", 0.2363, 0.369, 0], ["Ni", "4a", 0, 0, 0.25], ["Ni", "8j", 0.1136, 0.6339, 0], ["Si", "4b", 0.5, 0, 0.25], ["Si", "8g", 0, 0.235, 0.25], ["Si", "8j", 0.1514, 0.1076, 0]], "relaxed_in": "r²SCAN", "starting_structure": "a calculated one from the Materials Project"}, "ground_state": {"method": "r²SCAN", "program": "our DFT code", "energy_above_hull_meV_per_atom": 0, "magnetic_order_without_4f_moments": "none"}, "notes_on_the_results": {"notes": ["In 10²¹ V/m², Vzz comes out as +6.03 (asymmetry 0.79) at Ho. That isn't given as a value, since the 4f electrons are frozen as a round shell, which leaves out their own gradient.", "At Ni2, a coarser mesh of k-points changes the gradient by 6%.", "By Löwdin's projections, Ni1's d orbitals hold 8.89 electrons, and dxy + dx²−y² − (dxz + dyz)/2 − dz² is +0.03, with z along the axis of Vzz; Ni2's d orbitals hold 8.88 electrons, and dxy + dx²−y² − (dxz + dyz)/2 − dz² is +0.03, with z along the axis of Vzz. These counts move charge from anions to cations, so they compare only between sites with like neighbours, and to about 0.03 electron. A positive imbalance makes Vzz more positive, but uneven p orbitals, which aren't counted, often outweigh it.", "The gradient at Ni1 and Ni2 is less sure than the known error says. In our repeats of gradients over 0.3 × 10²¹ V/m² that passed our other checks, our DFT code's and VASP's sizes differed by over a quarter at 17 of 48 sites of Ni and 12 of 44 of Ir, against 4% of all others.", "At Si1, Si2 and Si3, a coarser mesh of k-points may change the gradient by up to a quarter, or by 0.04 × 10²¹ V/m² where it is small.", "Where the asymmetry is near 1, Vzz's sign and axis say little."]}, "run_times": {"this_property": ["Our DFT code, r²SCAN single point with electric field gradients, 2 runs (20 atoms): 25 s (360 k-points) and 28 s (720 k-points) on 16 vCPUs (AMD EPYC).", "Our DFT code, r²SCAN single point (20 atoms, 360 k-points): 19 s on 16 vCPUs (AMD EPYC).", "Together these used 19 vCPU-minutes."]}}